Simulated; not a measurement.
{"material": "amorphous SiO₂/largely crystalline HfO₂ with an oxide layer of 50% Ga and 50% V", "family": "dipole layers between amorphous silica and largely crystalline hafnia", "design": {"dopant": "V", "codopant": "Ga", "share": 50}, "added_cations_1e14_per_cm2": {"Ga": 3.63, "V": 3.63}, "method": "Learned potentials made this structure. NEP89 quenched the two films, and PET-MAD relaxed them, and then, with every mass set to 25 u, melted the middle of the stack at 5000 K, held it at 3200 K for 4.5 ps, cooled it to 1400 K in 9 ps and then to 100 K, and relaxed it. r²SCAN at 500 eV (PAW, Γ point, dipole correction) then relaxed it for up to 12 steps, towards 0.12 eV/Å. Atoms tagged 0 stayed where the potentials put them, and those tagged 2 moved as one body. The undoped stacks' and crystalline oxides' values were calculated beforehand in the DFT code, with the same PAW files. A threshold shift is the vacuum step of a blank, which is the same stack with a layer of HfO₂, less this stack's.", "check_against_measurements": "This method missed its check: for six elements, differences between mean shifts were 0.32 V off, where 0.25 was allowed and predicting no change gives 0.44. That supports a large change's direction, and not its size. The other quantities are unchecked. No measured shift was compared for Ga. No measured shift was compared for V.", "limits": "There is no silicon channel, gate metal or fixed charge, and the layer was put at the interface by hand. The potentials have no explicit long-range electrostatics. PET-MAD's energies favour large dipoles more than r²SCAN's do, so it probably exaggerates differences between layers. The slab's free faces can set its gap. The melt's height is fixed by an assumed volume for each oxide, which the added thickness mostly repeats.", "note": "This is one small glass. Its step scatters from glass to glass by 0.6 to 1.2 V, depending on the layer, so only the mean of many is a prediction. A state's shares are as the DFT code divides it among the atoms, and another division would give other shares.", "zero_of_the_shifts": "The blank only adds HfO₂ to HfO₂, which should shift nothing, yet its vacuum step lies 0.26 ± 0.05 V from that of the stack with no layer, for an unknown cause. So the zero of these shifts is unsure by about that much, and those from the blank were mostly more negative than the measured ones. This layer's mean shift is negative from the blank and positive from the stack with no layer, so the calculation doesn't show which way it moves a threshold.", "threshold_shift_of_all_cells_V": {"mean": -0.063, "standard_error": 0.073, "cells": 124, "mean_from_the_stack_with_no_layer": 0.216}, "r2SCAN": {"vacuum_step_hafnia_less_silica_eV": -1.38, "slab_gap_eV": 2.036, "highest_filled_state_shares": {"Si": 0.0, "O": 0.94, "Hf": 0.05, "V": 0.0, "Ga": 0.0}, "lowest_empty_state_shares": {"Si": 0.01, "O": 0.27, "Hf": 0.01, "V": 0.71, "Ga": 0.0}, "threshold_shift_V": -0.16, "largest_force_left_eV_per_angstrom": 0.117, "dopants": {"Ga": {"effective_coordination_number": 3.93, "oxygen_bond_angstrom": 1.854, "share_of_its_oxygens_on_Si": 0.36, "share_of_its_oxygens_on_Hf": 0.5}, "V": {"effective_coordination_number": 3.84, "oxygen_bond_angstrom": 1.721, "share_of_its_oxygens_on_Si": 0.2, "share_of_its_oxygens_on_Hf": 0.47}}, "Si_O_Si_bridges": 43, "oxygens_on_one_Si": 10, "O_O_bonds": 0}, "structure_from_the_learned_potentials": {"cell_angstrom": [10.5, 10.5, 30.0], "elements": "Si O Si O O O O Si Si Si O Si Si O O O O O Si O O O Si Si O O Si O O Si Si O Si O O O O O Si O O Si O O O O O Si Si O O O O Si Si O O O O O O Si Si O O O O Si O Si O O O Hf Hf O Hf Hf O Hf Hf O O O O O O O O O Hf Hf Hf O O O O O O O Hf Hf Hf Hf O O O O Hf O O O Hf O O Hf O O O O O Hf O O O O O Hf O O O O Hf O Hf Hf Hf Hf O O O O O Hf V O V O V O O O Ga O O O Ga O O O Ga O O O O Ga O V", "tags": "111110010000110110011101010101100001001110000101001011000001110010111011222111211211211111222111121211121212111112122212112122121112111112111221111111111111111111111111", "positions_angstrom": [[6.491, 6.614, 9.985], [5.601, 6.911, 18.516], [2.618, 4.823, 12.44], [3.351, 0.387, 12.44], [6.984, 0.514, 9.558], [4.228, 0.771, 6.252], [3.615, 0.023, 8.607], [0.098, 5.26, 9.892], [8.544, 1.323, 6.368], [1.654, 8.799, 6.872], [7.317, 7.693, 6.35], [6.32, 3.353, 6.404], [8.018, 4.172, 10.85], [4.912, 1.881, 10.279], [10.498, 6.438, 8.794], [7.28, 2.939, 10.197], [9.27, 4.364, 9.872], [3.289, 8.769, 6.703], [4.272, 9.977, 7.222], [7.024, 7.983, 10.606], [0.68, 10.011, 12.163], [1.021, 4.684, 13.001], [1.027, 1.058, 6.084], [6.286, 1.972, 9.385], [3.034, 5.487, 8.269], [3.356, 3.426, 12.192], [7.544, 6.204, 6.992], [10.434, 6.116, 11.296], [8.376, 9.32, 8.232], [4.528, 9.928, 13.009], [4.735, 3.111, 11.339], [3.107, 3.1, 7.378], [0.102, 6.146, 7.214], [7.594, 2.522, 5.82], [7.888, 10.376, 5.952], [9.178, 1.21, 12.764], [9.104, 5.886, 6.685], [1.35, 9.315, 8.414], [1.82, 0.682, 11.912], [9.602, 0.22, 10.297], [1.174, 2.042, 12.496], [2.081, 4.222, 7.914], [1.308, 1.248, 7.689], [0.946, 4.78, 6.906], [2.177, 1.953, 5.305], [1.033, 9.642, 16.714], [8.712, 1.345, 8.013], [7.008, 8.735, 12.027], [7.343, 9.203, 6.952], [6.665, 4.953, 6.412], [5.852, 2.962, 12.474], [1.139, 9.95, 5.825], [5.739, 9.778, 11.941], [3.767, 5.577, 9.771], [8.544, 0.18, 9.136], [5.803, 9.532, 7.344], [6.145, 2.661, 7.883], [0.892, 7.412, 6.564], [7.179, 6.339, 8.571], [3.267, 5.706, 13.686], [1.246, 4.151, 9.386], [9.624, 10.427, 11.911], [2.012, 0.276, 8.8], [4.918, 3.121, 5.567], [4.652, 4.293, 10.19], [10.025, 1.533, 5.723], [1.877, 0.83, 10.287], [0.116, 6.136, 12.903], [7.015, 5.436, 10.978], [3.613, 2.255, 6.078], [4.872, 6.762, 9.789], [8.52, 9.306, 12.192], [2.043, 9.618, 22.846], [9.049, 7.947, 23.976], [0.31, 5.51, 22.368], [7.802, 3.587, 17.902], [9.046, 2.572, 21.749], [8.961, 2.446, 16.773], [9.058, 4.52, 22.873], [10.108, 2.777, 13.445], [5.666, 7.958, 20.238], [7.299, 6.702, 24.104], [8.562, 3.887, 12.38], [7.352, 3.601, 21.3], [5.547, 1.554, 23.55], [2.619, 7.739, 15.674], [7.452, 8.977, 20.446], [5.238, 10.118, 14.462], [8.996, 1.417, 20.005], [10.399, 3.956, 17.605], [3.79, 0.219, 23.383], [7.291, 0.218, 23.394], [5.546, 7.955, 23.969], [5.462, 1.645, 19.757], [3.772, 3.583, 21.35], [4.823, 4.947, 16.725], [2.165, 7.274, 18.347], [3.801, 9.141, 24.686], [7.984, 8.552, 15.84], [9.049, 1.55, 23.566], [0.162, 0.249, 19.624], [1.566, 2.776, 17.985], [3.868, 0.205, 19.624], [3.809, 5.513, 22.366], [3.831, 8.902, 20.636], [2.048, 1.554, 23.548], [3.681, 6.328, 20.443], [2.038, 7.048, 22.169], [7.179, 5.306, 18.561], [3.716, 0.991, 21.524], [7.168, 1.081, 21.593], [2.121, 1.841, 19.664], [2.046, 2.602, 21.756], [5.56, 4.527, 22.863], [0.291, 2.546, 15.323], [0.288, 0.216, 23.393], [5.54, 7.047, 22.164], [3.799, 6.7, 24.107], [5.568, 9.727, 19.094], [0.295, 9.136, 24.694], [3.696, 9.697, 17.306], [7.138, 0.498, 19.535], [7.288, 9.14, 24.695], [10.481, 6.754, 16.484], [2.058, 4.524, 22.865], [0.3, 6.696, 24.113], [1.641, 0.234, 14.482], [7.314, 5.511, 22.366], [0.29, 3.588, 21.286], [9.606, 0.477, 15.756], [0.211, 8.887, 20.682], [5.548, 9.62, 22.834], [4.096, 5.471, 18.661], [0.468, 6.31, 20.281], [0.416, 5.819, 18.14], [9.059, 7.759, 20.178], [5.569, 2.634, 21.676], [2.045, 7.95, 23.975], [2.267, 4.64, 18.333], [5.516, 4.407, 19.349], [0.436, 1.026, 21.553], [9.052, 7.044, 22.168], [9.043, 9.614, 22.849], [2.015, 7.933, 20.337], [2.771, 7.361, 14.054], [6.126, 5.013, 14.236], [0.983, 0.845, 15.775], [1.187, 7.306, 13.348], [2.361, 8.797, 17.264], [7.722, 0.833, 17.563], [2.001, 9.751, 19.131], [5.233, 7.356, 15.505], [8.938, 6.889, 15.57], [7.292, 6.308, 20.456], [6.792, 7.837, 13.335], [8.989, 6.392, 18.654], [8.762, 9.871, 16.934], [9.346, 9.372, 18.633], [2.377, 1.65, 16.619], [7.466, 5.934, 16.427], [6.348, 8.712, 14.874], [3.701, 8.456, 13.145], [9.368, 6.189, 13.894], [8.292, 2.989, 14.863], [2.721, 5.733, 11.066], [7.091, 3.58, 13.615], [0.043, 1.421, 17.914], [5.858, 5.792, 15.693]]}, "structure_after_r2SCAN": {"cell_angstrom": [10.5, 10.5, 30.0], "elements": "Si O Si O O O O Si Si Si O Si Si O O O O O Si O O O Si Si O O Si O O Si Si O Si O O O O O Si O O Si O O O O O Si Si O O O O Si Si O O O O O O Si Si O O O O Si O Si O O O Hf Hf O Hf Hf O Hf Hf O O O O O O O O O Hf Hf Hf O O O O O O O Hf Hf Hf Hf O O O O Hf O O O Hf O O Hf O O O O O Hf O O O O O Hf O O O O Hf O Hf Hf Hf Hf O O O O O Hf V O V O V O O O Ga O O O Ga O O O Ga O O O O Ga O V", "tags": "111110010000110110011101010101100001001110000101001011000001110010111011222111211211211111222111121211121212111112122212112122121112111112111221111111111111111111111111", "positions_angstrom": [[6.486, 6.651, 9.972], [5.573, 6.717, 18.384], [2.618, 4.793, 12.394], [3.365, 0.403, 12.432], [7.006, 0.542, 9.592], [4.228, 0.771, 6.252], [3.615, 0.023, 8.607], [0.085, 5.233, 9.858], [8.544, 1.323, 6.368], [1.654, 8.799, 6.872], [7.317, 7.693, 6.35], [6.32, 3.353, 6.404], [7.999, 4.211, 10.817], [4.884, 1.874, 10.229], [10.498, 6.438, 8.794], [7.209, 3.003, 10.188], [9.245, 4.359, 9.823], [3.289, 8.769, 6.703], [4.272, 9.977, 7.222], [6.986, 8.052, 10.542], [0.707, 9.975, 12.103], [1.039, 4.658, 12.978], [1.027, 1.058, 6.084], [6.278, 1.98, 9.378], [3.034, 5.487, 8.269], [3.335, 3.39, 12.155], [7.544, 6.204, 6.992], [10.444, 6.067, 11.265], [8.376, 9.32, 8.232], [4.538, 9.936, 12.992], [4.719, 3.078, 11.314], [3.107, 3.1, 7.378], [0.102, 6.146, 7.214], [7.594, 2.522, 5.82], [7.888, 10.376, 5.952], [9.193, 1.162, 12.733], [9.104, 5.886, 6.685], [1.35, 9.315, 8.414], [1.833, 0.669, 11.895], [9.625, 0.207, 10.271], [1.175, 2.014, 12.49], [2.081, 4.222, 7.914], [1.308, 1.248, 7.689], [0.946, 4.78, 6.906], [2.177, 1.953, 5.305], [1.011, 9.476, 16.618], [8.712, 1.345, 8.013], [7.017, 8.758, 11.983], [7.343, 9.203, 6.952], [6.665, 4.953, 6.412], [5.803, 2.837, 12.473], [1.139, 9.95, 5.825], [5.78, 9.844, 11.95], [3.775, 5.575, 9.762], [8.544, 0.18, 9.136], [5.803, 9.532, 7.344], [6.145, 2.661, 7.883], [0.892, 7.412, 6.564], [7.179, 6.339, 8.571], [3.307, 5.687, 13.611], [1.237, 4.13, 9.373], [9.652, 10.385, 11.872], [2.012, 0.276, 8.8], [4.918, 3.121, 5.567], [4.669, 4.302, 10.206], [10.025, 1.533, 5.723], [1.887, 0.848, 10.278], [0.132, 6.092, 12.86], [7.04, 5.502, 10.985], [3.613, 2.255, 6.078], [4.867, 6.766, 9.781], [8.55, 9.263, 12.154], [2.02, 9.378, 22.712], [9.026, 7.706, 23.842], [0.286, 5.27, 22.234], [7.76, 3.41, 17.769], [9.02, 2.34, 21.625], [8.938, 2.279, 16.678], [9.035, 4.28, 22.739], [10.093, 2.74, 13.396], [5.654, 7.739, 20.12], [7.276, 6.461, 23.97], [8.542, 3.851, 12.33], [7.327, 3.374, 21.166], [5.524, 1.314, 23.416], [2.635, 7.642, 15.582], [7.446, 8.757, 20.343], [5.214, 10.069, 14.464], [8.98, 1.207, 19.872], [10.358, 3.756, 17.523], [3.767, -0.022, 23.249], [7.268, -0.022, 23.26], [5.523, 7.714, 23.835], [5.448, 1.417, 19.638], [3.752, 3.352, 21.227], [4.832, 4.805, 16.561], [2.14, 7.096, 18.212], [3.778, 8.9, 24.552], [7.962, 8.424, 15.754], [9.026, 1.31, 23.432], [0.137, 0.028, 19.509], [1.538, 2.573, 17.881], [3.86, -0.026, 19.481], [3.786, 5.273, 22.232], [3.816, 8.677, 20.508], [2.025, 1.314, 23.414], [3.641, 6.094, 20.304], [2.015, 6.807, 22.035], [7.153, 5.122, 18.42], [3.692, 0.761, 21.392], [7.158, 0.858, 21.463], [2.106, 1.638, 19.542], [2.028, 2.368, 21.633], [5.536, 4.287, 22.729], [0.275, 2.404, 15.249], [0.265, -0.024, 23.259], [5.517, 6.806, 22.03], [3.776, 6.459, 23.973], [5.57, 9.499, 18.983], [0.272, 8.896, 24.56], [3.659, 9.585, 17.258], [7.127, 0.275, 19.416], [7.266, 8.899, 24.561], [10.468, 6.586, 16.377], [2.035, 4.284, 22.731], [0.276, 6.455, 23.979], [1.622, 0.055, 14.389], [7.291, 5.27, 22.232], [0.267, 3.356, 21.157], [9.576, 0.323, 15.628], [0.18, 8.658, 20.569], [5.525, 9.379, 22.7], [4.08, 5.273, 18.512], [0.46, 6.079, 20.143], [0.405, 5.616, 18.009], [9.038, 7.538, 20.059], [5.544, 2.399, 21.548], [2.022, 7.71, 23.841], [2.257, 4.442, 18.139], [5.475, 4.202, 19.2], [0.415, 0.796, 21.424], [9.029, 6.803, 22.034], [9.02, 9.374, 22.715], [1.997, 7.712, 20.219], [2.8, 7.334, 13.953], [6.158, 4.994, 14.077], [0.95, 0.687, 15.669], [1.208, 7.27, 13.273], [2.34, 8.647, 17.176], [7.699, 0.66, 17.453], [1.966, 9.542, 19.039], [5.214, 7.28, 15.41], [8.911, 6.775, 15.498], [7.261, 6.092, 20.324], [6.772, 7.814, 13.252], [8.974, 6.181, 18.534], [8.759, 9.725, 16.827], [9.316, 9.177, 18.516], [2.353, 1.461, 16.508], [7.437, 5.81, 16.323], [6.325, 8.644, 14.806], [3.721, 8.45, 13.054], [9.37, 6.125, 13.822], [8.275, 2.897, 14.792], [2.714, 5.717, 11.04], [7.076, 3.491, 13.545], [0.027, 1.209, 17.794], [5.838, 5.708, 15.559]]}, "run_times": ["melt and quench of 2 cells with the learned potential PET-MAD, 64 runs (168 atoms): 2,579 to 6,578 s each on 4 vCPUs (AMD EPYC, Intel Xeon).", "r²SCAN relaxation, 128 runs (168 atoms): 126 to 1,663 s each on 16 vCPUs (AMD EPYC, Intel Xeon).", "HSE06 single point, 4 runs (168 atoms): 616 to 1,709 s each on 16 vCPUs (AMD EPYC, Intel Xeon)."]}